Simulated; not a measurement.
{"formula": "Sr2H3I", "space_group": "P-3m1", "property": "large polarons", "method": {"name": "r²SCAN, by Fröhlich's model and Feynman's solution of it, from the band masses, the Born charges and the vibrations at Γ", "program": "dft", "known_error": "In our tests on six simple semiconductors and halides, the electrons' coupling lay within 20% of the value that follows from measurements in five (listed by Devreese, arXiv:cond-mat/0004497) and was half of it in CuCl (whose measured phonon we took from memory), and holes, edges of d or f bands and compounds of Pb, Bi or Po weren't tested."}, "notes": ["Spin–orbit coupling is left out. Where an edge is made of the levels of I, other than s levels, it can change that carrier's mass severalfold, and the other values change with the mass.", "Masses are in electron masses, at the polar phonons' energy from each band edge, and α is the Fröhlich coupling. The model leaves out short-range forces, which can trap a carrier whatever its α.", "Here k is in the reciprocal vectors of the cell that is given.", "The remaining notes are on the crystal's structure and ground state.", "The gap in r²SCAN is typically 20 to 30% too narrow, by our tests."], "caution": "Some of these results are doubtful; see the notes after them.", "values": {"electron_frohlich_coupling": null, "electron_polaron_binding_meV": null, "electron_polaron_mass_m_e": null, "hole_frohlich_coupling": 1.54, "hole_polaron_binding_meV": 108, "hole_polaron_mass_m_e": 0.6, "mean_longitudinal_polar_phonon_meV": 71}, "structure": {"cell": {"a": 4.237, "c": 7.672}, "sites": [["Sr", "2d", "1/3", "2/3", 0.1785], ["H", "1a", 0, 0, 0], ["H", "2d", "1/3", "2/3", 0.8568], ["I", "1b", 0, 0, 0.5]], "relaxed_in": "r²SCAN", "starting_structure": "a calculated one from the Materials Project"}, "ground_state": {"method": "r²SCAN", "program": "dft", "energy_above_hull_meV_per_atom": 2, "magnetic_order": "none"}, "notes_on_the_results": {"notes": ["ε∞ is 4.18 and ε₀ is 11.2, and 1/ε∞ − 1/ε₀, as a mean over directions, is 0.149. The longitudinal polar modes that screen most lie between 14 and 126 meV. One mean stands for them only roughly.", "Electrons, at a point near k = (0.17, 0.17, 0.5): the conductivity mass is 0.61, and α uses ⟨√m⟩² = 0.61. Summed over the polar modes, α is 1.73, and with a mean phonon of 72 meV the length √(ħ/2mω) is 9.3 Å. The polaron is bound by 127 meV, and its mass is 0.86. None of these numbers for the electrons counts as a value, since in r²SCAN another valley at a point near k = (0.36, 0.25, 0), or a flat stretch of the band, lies within 0.05 eV of their edge, and the model leaves that out.", "Holes, at A: the conductivity mass is 0.42, and α uses ⟨√m⟩² = 0.48. Summed over the polar modes, α is 1.54, and with a mean phonon of 69 meV the length √(ħ/2mω) is 10.8 Å. The polaron is bound by 108 meV, and its mass is 0.60. With the band's anisotropy, the coupling adds to the polaron's mass, to first order, as α = 1.97 would in a round band. By direction and band, the masses run from about 0.26 to 4.5 or more, so one mass stands for them only roughly.", "Each band within 0.12 eV of an edge is calculated out to 0.4 Å⁻¹ from it, and interpolated smoothly between the calculated directions. The conductivity mass is from the carriers' mean squared speed in those bands, by Boltzmann's weights. Their kT is set to two fifths of the phonons' energy, so that a parabolic band's current would be carried at that energy.", "For the coupling and the range of masses, a band is taken as a parabola in each direction, which understates α and the polaron's mass where it flattens further out. Where it doesn't reach the phonons' energy, the parabola is fitted where it comes nearest to that, and is rough. In the coupling, a split-off band counts by its Boltzmann factor at 300 K, or is left out if it's over 0.04 eV away and flat in some direction. A polaron's mass is the conductivity mass times the factor that Feynman's whole solution gives for the ellipsoid that best fits its band."]}, "run_times": {"this_property": ["r²SCAN DFPT Γ-point phonons, permittivity and Born charges with their ground state (6 atoms, 81 k-points, 300-point k-mesh for the density and further k-points of its own for the field's response): 30 s on 4 vCPUs (AMD EPYC).", "r²SCAN single point with band energies, 6 runs (6 atoms, 81 k-points): from 4 s (bands at 5 k-points) to 11 s (bands at 197 k-points) on 4 vCPUs (AMD EPYC), summing to 36 s.", "Together these used 4.4 vCPU-minutes."]}}